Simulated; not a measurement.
{"formula": "BaMgIrGa2", "space_group": "P4/mmm", "property": "electric field gradients and quadrupole couplings", "method": {"name": "r²SCAN", "program": "dft", "known_error": "These runs use the DFT code's usual PAW data, as the ground state did."}, "notes": ["The gradients are for atoms at rest. Vzz is the tensor's principal value of largest size. A coupling is the size of eQVzz/h, for the isotope's tabulated quadrupole moment Q (Stone, IAEA, INDC(NDS)-0833, 2021).", "Spin–orbit coupling is left out, which can move the gradients at and beside Ir. In our tests it moved some heavy elements' by next to nothing, and Bi's in Bi₂Se₃ by over half.", "The gradients are those of the magnetic state, whose order, uneven filling of the orbitals or slight distortion can give a site a gradient or an asymmetry that the structure's symmetry forbids. Where it makes a site's atoms differ, the largest is given. An NQR line leaves out the hyperfine field of that order, which would split it."], "caution": "Some of these results are doubtful; see the notes after them.", "values": {"sites": {"Ba": {"Vzz_1e21_V_per_m2": -0.15, "asymmetry": 0.0, "isotope": "137Ba", "quadrupole_coupling_size_MHz": 0.852, "highest_NQR_line_MHz": 0.426}, "Mg": {"Vzz_1e21_V_per_m2": -5.38, "asymmetry": 0.0, "isotope": "25Mg", "quadrupole_coupling_size_MHz": 25.9, "highest_NQR_line_MHz": 7.77}, "Ir": {"Vzz_1e21_V_per_m2": 5.97, "asymmetry": 0.0, "Vzz_axis": "along c (towards a neighbouring Mg)", "isotope": "191Ir", "quadrupole_coupling_size_MHz": 118, "highest_NQR_line_MHz": 58.9}, "Ga": {"Vzz_1e21_V_per_m2": -21.6, "asymmetry": 0.35, "isotope": "69Ga", "quadrupole_coupling_size_MHz": 89.1, "highest_NQR_line_MHz": 45.5}}}, "structure": {"cell": {"a": 4.85, "c": 5.033}, "sites": [["Ba", "1a", 0, 0, 0], ["Mg", "1c", 0.5, 0.5, 0], ["Ir", "1d", 0.5, 0.5, 0.5], ["Ga", "2e", 0, 0.5, 0.5]], "relaxed_in": "r²SCAN", "starting_structure": "a calculated one from the Open Quantum Materials Database"}, "ground_state": {"method": "r²SCAN", "program": "dft", "energy_above_hull_meV_per_atom": 1, "magnetic_order": "ferromagnetic"}, "notes_on_the_results": {"notes": ["By Löwdin's projections in the DFT code, Ir's d orbitals hold 8.24 electrons, and dxy + dx²−y² − (dxz + dyz)/2 − dz² is −0.33, with z along the axis of Vzz. These counts move charge from anions to cations, so they compare only between sites with like neighbours, and to about 0.03 electron. A positive imbalance makes Vzz more positive, but uneven p orbitals, which aren't counted, often outweigh it.", "The gradient at Ir is less sure than the known error says.", "At Ba, Mg and Ga, a coarser mesh of k-points may change the gradient by up to a quarter, or by 0.04 × 10²¹ V/m² where it is small.", "The remaining notes are on the crystal's structure and ground state.", "DFT often gives a metal weak moments that the real one lacks, so this one's may not be real.", "We don't give the band gap with spin–orbit coupling, which is in doubt."]}, "run_times": {"this_property": ["r²SCAN single point with electric field gradients (5 atoms, 3,168 k-points, spin-polarised): 2.5 min on 4 vCPUs (Intel Xeon).", "r²SCAN single point with electric field gradients on a coarser k-mesh as a check (5 atoms, 1,568 k-points, spin-polarised): 54 s on 4 vCPUs (Intel Xeon).", "r²SCAN single point (5 atoms, 686 k-points, spin-polarised): 52 s on 4 vCPUs (AMD EPYC).", "Together these used 17 vCPU-minutes."]}}